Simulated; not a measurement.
{"series": "Mo(C6H6)* (C6H6 is benzene, C6H6), on the clean faces of conductors", "what_changes": "the face", "about": "These values are gathered from the members' own records, and the series may have further members that aren't given here. A pair of members is compared in the methods that have both. The methods disagree on it if two put it in opposite orders, each by more than any stated margin, and it's otherwise too close to tell if one is within that margin. Signs are counted likewise. A percentage is null where the mean size is within the margin. Agreement between methods doesn't show that they're right.", "quantities": [{"quantity": "the energy of Mo(solid) + 6 CH4(g) → Mo(C6H6)* + 9 H2(g), in eV", "methods_and_checks": ["Plane-wave PAW DFT. rev-vdW-DF2 made the structures and vibrations, from starts that learned potentials proposed, and r²SCAN+rVV10, optB88-vdW and RPBE are single points on those structures. optB88-vdW is close kin to rev-vdW-DF2, so their agreement shows little, and RPBE has no dispersion, so it binds large fragments too weakly. A star marks what is adsorbed. Each fragment is alone in its cell on a clean face, where a film that grows is crowded and rough. Energies are electronic, with no zero-point energy unless they say so. Against 9 binding energies of H, O and small molecules on Ru, Rh and Ir, derived from measurements, the mean absolute error was 0.33 eV (29% of the mean size) in rev-vdW-DF2, 0.49 (43%) in r²SCAN+rVV10, 0.33 (29%) in optB88-vdW and 0.29 (25%) in RPBE. In rev-vdW-DF2, all of them were too strong. RPBE's error is mostly that of NH₃ and two alkanes, which it binds too weakly or not at all. In rev-vdW-DF2, 7 differences between them of over 0.2 eV (0.61 on average) were 25% off, and 100% had the right sign. So rev-vdW-DF2 missed our pass mark (0.2 eV and 25%, with differences under 50% off and 85% right in sign). Trends between faces are barely tested. No measured case had a halogen, a precursor or a large ligand, or was on Mo or a compound. In all 26 whole reactions that were checked against tabulated enthalpies (of metal halides, carbonyls and RuO₄), all four methods put the way from the gaseous precursor to the film too far uphill, by a mean 1.6 to 1.9 eV a molecule (47% to 57% of the mean size). Their spread doesn't show this error, and how it's shared among the steps is unknown."], "members": [{"member": "Mo(110)", "note": "It has a ring that lies on the slab, and holds its Mo by only one carbon, so it's well on the way to splitting.", "rev-vdW-DF2": 4.95, "r²SCAN+rVV10": 5.63, "optB88-vdW": 5.02, "RPBE": 7.16}, {"member": "Mo(111)", "rev-vdW-DF2": 4.17, "r²SCAN+rVV10": 4.78, "optB88-vdW": 4.19, "RPBE": 5.9}, {"member": "Mo(321)", "note": "It has a ring that lies on the slab, and holds its Mo by only one carbon, so it's well on the way to splitting.", "rev-vdW-DF2": 4.28, "r²SCAN+rVV10": 4.87, "optB88-vdW": 4.41, "RPBE": 6.51}, {"member": "Mo₃Si(110)", "rev-vdW-DF2": 5.19, "r²SCAN+rVV10": 6.0, "optB88-vdW": 5.21, "RPBE": 6.81}, {"member": "hexagonal MoSi₂(10-11)", "rev-vdW-DF2": 4.99, "r²SCAN+rVV10": 5.65, "optB88-vdW": 4.99, "RPBE": 6.53}, {"member": "tetragonal MoSi₂(110)", "rev-vdW-DF2": 5.77, "r²SCAN+rVV10": 6.57, "optB88-vdW": 5.7, "RPBE": 7.32}, {"member": "tetragonal MoSi₂(112)", "rev-vdW-DF2": 4.47, "r²SCAN+rVV10": 5.11, "optB88-vdW": 4.53, "RPBE": 6.07}, {"member": "β-Mo₂N(001)", "rev-vdW-DF2": 6.02, "r²SCAN+rVV10": 6.8, "optB88-vdW": 5.94, "RPBE": 7.83}], "agreement": {"margin": 0.05, "all methods but RPBE": {"on_each_member's_sign": {"agree": 8, "disagree": 0}, "on_each_pair's_order": {"agree": 27, "disagree": 0, "too_close_to_tell": 1}}, "all methods": {"on_each_member's_sign": {"agree": 8, "disagree": 0}, "on_each_pair's_order": {"agree": 24, "disagree": 2, "too_close_to_tell": 2}}, "r²SCAN+rVV10 against rev-vdW-DF2": {"on_each_member's_sign": {"agree": 8, "disagree": 0}, "on_each_pair's_order": {"agree": 27, "disagree": 0, "too_close_to_tell": 1}, "mean_difference": 0.696, "mean_absolute_difference_as_percent_of_the_mean_size": 14.0, "mean_absolute_difference_in_changes_between_members_as_percent_of_their_mean_size": 13.0}, "optB88-vdW against rev-vdW-DF2": {"on_each_member's_sign": {"agree": 8, "disagree": 0}, "on_each_pair's_order": {"agree": 27, "disagree": 0, "too_close_to_tell": 1}, "mean_difference": 0.0188, "mean_absolute_difference_as_percent_of_the_mean_size": 1.1, "mean_absolute_difference_in_changes_between_members_as_percent_of_their_mean_size": 10.4}, "RPBE against rev-vdW-DF2": {"on_each_member's_sign": {"agree": 8, "disagree": 0}, "on_each_pair's_order": {"agree": 24, "disagree": 2, "too_close_to_tell": 2}, "mean_difference": 1.79, "mean_absolute_difference_as_percent_of_the_mean_size": 35.9, "mean_absolute_difference_in_changes_between_members_as_percent_of_their_mean_size": 39.2}}}]}